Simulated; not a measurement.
{"title": "Selective deposition: binding and first reactions of GeCl₄ [germanium tetrachloride] on Si(100)-(2×1), with one H on each dimer atom", "notation": "A star marks what is bound to the surface.", "series": [{"series": "Selective deposition: GeCl₄ [germanium tetrachloride] on each surface", "what_changes": "the surface"}, {"series": "Selective deposition: each precursor on Si(100)-(2×1), with one H on each dimer atom", "what_changes": "the precursor"}], "method": {"slab": "The slab was cut from the bulk crystal, with 7 atomic layers and an H-capped back. The lowest 2 layers and their H are held. For this record DFT relaxed all but the 32 held atoms of the slab's 80 (Si₅₆H₂₄), in a periodic cell of 10.87 by 10.87 Å at 90° (1.18 nm²) that is 27.5 Å high.", "dft": "Plane-wave PAW DFT, with a cutoff of 510 eV (around which the plane waves fade out), a 2×2 mesh of k-points shifted from Γ by 0.5 and 0.5 of a step, Gaussian smearing of 0.01 eV and a dipole correction. Each gas is one molecule in a box, at the same cutoff. Structures were converged on r²SCAN+rVV10's own forces, to 0.03 eV/Å unless a doubt says otherwise, by our optimiser, in which a learned potential only chooses the next point. Each energy is then a single point with a search for lower electronic states, magnetic ones included. The values in HSE06-D3(BJ), optB88-vdW, rev-vdW-DF2 and ωB97M-V are such single points on r²SCAN+rVV10's structures, and not those methods' own minima or saddles. ωB97M-V was run only where r²SCAN+rVV10 gives the slab a gap of over 1.2 eV in all the states concerned.", "search_for_poses": "Poses of the whole molecule were proposed by the learned potential PET-MAD-S 1.6.0 and another learned potential, from 208 starts and by brief heating. DFT relaxed 6 of the lowest. The bound state is the lowest that stayed whole, of those and of the reactions' own starts, and a lower one may exist.", "search_for_reactions": "The sorts of reaction were chosen by rule, from the molecule's groups and the face's sites. Each was searched with the potential PET-MAD (PET-MAD-S 1.6, learned from r²SCAN without spin), with D3(BJ) added, from many docked starts at a few sites of each kind and from the lowest poses, by climbing from half-made bonds and by driving them. A second search with a learned potential proposed further paths. DFT followed the likeliest paths of the likeliest sorts, going by their tops and by how firmly their products are held. A product is its own path's, where one was joined, and a lower one may lie at another site. A saddle has a negative curvature in DFT, and was followed down on both sides. No barrier was searched for between the gas, the bound state and a path's own start. A lower path, or another reaction altogether, may exist.", "warnings": "The optimiser's points go through the program's interface for dynamics, which can warn of a trajectory's energy whenever the search jumps to an unrelated structure. A real change of electronic state at a given structure shows against its single point, and is then listed as a doubt.", "states": "All of these are r²SCAN+rVV10's, unless a key names another method. An atom's number is its place in the cell, and a bonded neighbour is any atom within about 1.3 times the sum of the covalent radii, which at a saddle can be a mere contact. Energies count from the surface before the step, with any arriving gas far away. An imaginary wavenumber is from DFT's curvature along a direction that the optimiser's model gave, so its size is a lower limit. Bader's charges are left out where their basins were doubtful, and on a slab with covalent bonds between like atoms, where their signs can mislead. Löwdin's are on another scale, and are too positive by the electrons that their orbitals miss, as their mean shows. A slab's gap and edges are those of the whole thin slab at its k-points, surface states and underside included, so they aren't the material's own. Those points omit Γ, so they can overstate even the slab's gap, and serve only to compare states. Where a molecule has no bound empty level, its LUMO is a state of its box. The dipole is the whole cell's, and is positive where its positive end is on top. Lists of vibrations hold the other atoms still, and so can give a smaller imaginary one. Positions are those of the molecule and the atoms that hold it, with the vacuum along +z."}, "known_errors": ["This method's transition states missed our check against measurements: r²SCAN+rVV10 put 18 of 19, mostly of small molecules on silicon and metals, lower against the gas than experiments do, and was off by 0.38 eV on average (76% of their mean size, or 3.7 decades in a rate at 250 °C), and rev-vdW-DF2 by 0.30 eV (59%). A second check judged r²SCAN+rVV10's mean errors by pass marks that we fixed beforehand. Its measurements are mostly of small molecules, and its desorptions mostly of weakly bound ones, near 200 K. The 55 free-energy barriers to desorption from metals were 22% off, mostly too high, which passes, but is no better than guessing one value for all (rev-vdW-DF2 was 30% off, mostly too low, and misses). Without Au and Ag r²SCAN+rVV10's error is 32%, which would miss. The 31 on bare oxides and graphite were 18% off, which passes (rev-vdW-DF2 was 29% off, and misses). The 20 prefactors of desorption were 1.5 decades off, mostly too high, which only just passes, but is no better than guessing one value for all. The 16 free-energy barriers to a first reaction on metals were 26% off, mostly too low, which misses (rev-vdW-DF2 was 26% off, mostly too low, and misses). The 14 free-energy barriers to a layer's decomposition on metals were 51% off, mostly too high, which misses, and is no better than guessing one value for all (rev-vdW-DF2 was 50% off, and misses). The worst was four times too high, in a perfect layer that left its fragments no free site, and 3 more layers gave no value. The 10 chances that a precursor reacts at a collision were 4.2 decades off, too high in 8, which misses, and is no better than guessing one value for all (rev-vdW-DF2 was 4.0 decades off, too high in 8, and misses). About half of those references are our estimates from the dose that saturates a face, whereas the calculation is for its best site. The 12 chances that H₂ or CH₄ reacts at a collision with a metal were 1.6 decades off, too high in 12, which passes (rev-vdW-DF2 was 1.0 decades off, too high in 10, and passes). The 43 full layers' densities were 27% off, which misses. On metals the outcome was right for 42 of 43 molecules that react on heating, and 18 of 27 that leave whole, which misses. Another 5 of its slowest cases hadn't ended. No rate was checked for a precursor of Mo, Ru or Hf, on a native oxide, or for any precursor on a layer.", "In r²SCAN+rVV10, 39 bound states moved by 0.02 eV on average (1% of the binding), and by 0.2 eV at most. The tops of 34 fastest reactions moved by 0.11 eV (11% of the barrier): four were lower by 0.1 to 0.5 eV, and three were higher, the worst by 0.8 and 1.2 eV. Once a slower reaction's top fell by 0.5 eV, which made it the fastest. Both searches share their potentials and their rules for sites, so they can miss the same path.", "Outside the rates, energies are electronic ones, extrapolated to no smearing, with no zero-point, thermal or entropy terms and no spin–orbit coupling. They hold for this slab and coverage, and the slab's size wasn't varied for this case.", "The face is one ideal slab, without steps, defects or impurities other than any that its description names, and it carries one such molecule in each cell.", "These are calculated steps on ideal slabs, and no forecast of whether or where a film grows, even where the methods agree. A rule that we built on such steps called 22 of 50 published cases of selective deposition rightly (44%), where always saying “no selectivity” gets 25.", "Our H-terminated Si(100) is taken to keep all its H, but a dimer's loss of H₂ costs only 2.2 eV on average in r²SCAN+rVV10. So a hot face has some bare dimers, whose reactions are left out, and can outweigh those that are given."], "doubts": ["This is the flat monohydride, whereas a wafer that was last cleaned in HF is rougher and richer in H."], "binding": {"value": {"quantity": "adsorption energy, which is negative where it binds. With its sign turned it's the barrier to desorption, if none lies in the way of adsorption", "eV": {"r²SCAN+rVV10": -0.32, "HSE06-D3(BJ)": -0.49, "optB88-vdW": -0.45, "rev-vdW-DF2": -0.32, "ωB97M-V": -0.44}, "agreement": "The slab's 5 methods with dispersion agree on the sign, and span 0.17 eV, or 53% of r²SCAN+rVV10's value."}, "relaxed_poses_above_the_lowest_in_r²SCAN+rVV10_eV": "0.00 (it reacted), 0.47, 0.47, 0.47, 0.47, 0.48. These are the relaxations' own energies, before any search for a lower magnetic state.", "held_by": "no bond or hydrogen bond, going by distances", "shortest_distances_Å": {"its Ge to the face's H": 3.1}, "states": {"the surface alone": {"bonded_neighbours_Å": {"H73": "Si49 1.49", "H78": "Si54 1.49"}, "loewdin_charges_e": {"H73": -0.04, "H78": -0.04, "mean of all atoms": 0.04}, "gap_eV": {"r²SCAN+rVV10": 1.69, "HSE06-D3(BJ)": 2.12}, "band_edges_from_the_vacuum_eV": {"r²SCAN+rVV10": {"highest_filled": -5.24, "lowest_empty": -3.56}, "HSE06-D3(BJ)": {"highest_filled": -5.49, "lowest_empty": -3.37}}, "dipole_e_Å": 0.04}, "the free molecule": {"bonded_neighbours_Å": {"Ge81": "Cl85 2.11, Cl82 2.11, Cl84 2.11, Cl83 2.11"}, "loewdin_charges_e": {"Ge81": 1.06, "mean of all atoms": 0.06}, "homo_lumo_gap_eV": {"r²SCAN+rVV10": 5.29, "HSE06-D3(BJ)": 6.33}}, "the bound molecule": {"bonded_neighbours_Å": {"H73": "Si49 1.49", "H78": "Si54 1.49", "Ge81": "Cl82 2.11, Cl83 2.11, Cl84 2.12, Cl85 2.12"}, "loewdin_charges_e": {"H73": -0.07, "H78": -0.07, "Ge81": 1.04, "mean of all atoms": 0.04}, "gap_eV": {"r²SCAN+rVV10": 1.68, "HSE06-D3(BJ)": 2.11}, "dipole_e_Å": 0.04}}, "vibrations": {"method": "r²SCAN+rVV10, harmonic, with imaginary wavenumbers written as negative", "moving_atoms": "Cl4Ge", "zero_point_energy_less_the_reactants_eV": 0.01, "wavenumbers_per_cm": [447, 444, 441, 383, 169, 166, 165, 132, 125, 52, 47, 42, 22, 16, 6]}, "positions_Å": "Si49 3.26 4.90 14.94; Si54 -0.54 8.69 14.94; H73 2.93 5.22 16.35; H78 -0.21 8.37 16.35; Ge81 1.37 6.79 18.52; Cl82 2.60 5.55 19.72; Cl83 0.16 8.00 19.75; Cl84 0.12 5.56 17.33; Cl85 2.60 8.04 17.33"}, "reactions": [{"sort": "a swap of its Cl for the hydrogen of the face's Si–H", "equation": "Si–H* + GeCl₄ → Si–Cl* + GeHCl₃", "reacting_bonds": {"where_the_path's_search_began": "at a SiH bonded to three Si", "bonds_to_form": ["Si55–Cl83", "Ge81–H79"], "bonds_to_break": ["Si55–H79"], "bonds_free_to_break_or_stay": ["Ge81–Cl83"]}, "outcome": "One saddle was found on the path.", "values": [{"quantity": "barrier, from the bound molecule to the highest saddle", "eV": {"r²SCAN+rVV10": 1.37, "HSE06-D3(BJ)": 1.38, "optB88-vdW": 1.23, "rev-vdW-DF2": 1.21}, "agreement": "The slab's 4 methods with dispersion span 0.17 eV, or 12% of r²SCAN+rVV10's value."}, {"quantity": "energy of the highest saddle, from the reactants apart", "eV": {"r²SCAN+rVV10": 1.04, "HSE06-D3(BJ)": 0.9, "optB88-vdW": 0.77, "rev-vdW-DF2": 0.89}, "agreement": "The slab's 4 methods with dispersion agree on the sign, and span 0.27 eV, or 26% of r²SCAN+rVV10's value."}, {"quantity": "reaction energy with all the products on the surface, from the reactants apart", "eV": {"r²SCAN+rVV10": -0.66, "HSE06-D3(BJ)": -0.83, "optB88-vdW": -0.78, "rev-vdW-DF2": -0.67}, "agreement": "The slab's 4 methods with dispersion agree on the sign, and span 0.17 eV, or 26% of r²SCAN+rVV10's value."}, {"quantity": "reaction energy with the by-product in the gas, from the reactants apart", "eV": {"r²SCAN+rVV10": -0.39, "HSE06-D3(BJ)": -0.45, "optB88-vdW": -0.43, "rev-vdW-DF2": -0.42}, "agreement": "The slab's 4 methods with dispersion agree on the sign, and span 0.06 eV, or 15% of r²SCAN+rVV10's value."}, {"quantity": "desorption energy of the by-product, which includes the surface's relaxation afterwards, with no barrier searched for", "eV": {"r²SCAN+rVV10": 0.27, "HSE06-D3(BJ)": 0.38, "optB88-vdW": 0.35, "rev-vdW-DF2": 0.25}, "agreement": "The slab's 4 methods with dispersion agree on the sign, and span 0.13 eV, or 48% of r²SCAN+rVV10's value."}], "states": [{"state": "the path's start", "is": "a minimum", "energy_eV": -0.32, "lengths_Å": {"Si55–Cl83": 4.09, "Ge81–H79": 3.01, "Si55–H79": 1.49, "Ge81–Cl83": 2.12}, "bonded_neighbours_Å": {"Si55": "H79 1.49, Si47 2.35, Si42 2.35, Si54 2.40", "H79": "Si55 1.49", "Ge81": "Cl85 2.12, Cl84 2.12, Cl82 2.12, Cl83 2.12", "Cl83": "Ge81 2.12"}, "loewdin_charges_e": {"Si55": 0.16, "H79": -0.07, "Ge81": 1.04, "Cl83": -0.19, "mean of all atoms": 0.04}, "gap_eV": {"r²SCAN+rVV10": 1.68, "HSE06-D3(BJ)": 2.12}, "dipole_e_Å": 0.04}, {"state": "the saddle", "is": "a saddle", "energy_eV": 1.04, "lengths_Å": {"Si55–Cl83": 2.73, "Ge81–H79": 1.67, "Si55–H79": 1.68, "Ge81–Cl83": 2.45}, "angles_deg": {"H79–Si55–Cl83": 67, "Ge81–Cl83–Si55": 74, "Si55–H79–Ge81": 140, "Cl83–Ge81–H79": 75}, "imaginary_wavenumber_per_cm": 144, "bonded_neighbours_Å": {"Si55": "H79 1.68, Si42 2.34, Si47 2.34, Si54 2.44", "H79": "Ge81 1.67, Si55 1.68", "Ge81": "H79 1.67, Cl84 2.13, Cl82 2.14, Cl85 2.21, Cl83 2.45", "Cl83": "Ge81 2.45"}, "loewdin_charges_e": {"Si55": 0.31, "H79": -0.09, "Ge81": 0.97, "Cl83": -0.36, "mean of all atoms": 0.04}, "gap_eV": {"r²SCAN+rVV10": 1.08, "HSE06-D3(BJ)": 1.56}, "dipole_e_Å": -0.44}, {"state": "the path's end", "is": "a minimum", "energy_eV": -0.66, "lengths_Å": {"Si55–Cl83": 2.09, "Ge81–H79": 1.51, "Si55–H79": 3.37, "Ge81–Cl83": 3.6}, "bonded_neighbours_Å": {"Si55": "Cl83 2.09, Si42 2.35, Si47 2.35, Si54 2.42", "H79": "Ge81 1.51", "Ge81": "H79 1.51, Cl82 2.12, Cl84 2.13, Cl85 2.13", "Cl83": "Si55 2.09"}, "loewdin_charges_e": {"Si55": 0.36, "H79": -0.06, "Ge81": 0.94, "Cl83": -0.23, "mean of all atoms": 0.04}, "gap_eV": {"r²SCAN+rVV10": 1.66, "HSE06-D3(BJ)": 2.09}, "dipole_e_Å": -0.38}, {"state": "the surface after the step", "is": "a minimum", "lengths_Å": {"Si55–Cl83": 2.08}, "bonded_neighbours_Å": {"Si55": "Cl83 2.08, Si47 2.35, Si42 2.35, Si54 2.41", "Cl83": "Si55 2.08"}, "loewdin_charges_e": {"Si55": 0.37, "Cl83": -0.25, "mean of all atoms": 0.04}, "gap_eV": {"r²SCAN+rVV10": 1.67, "HSE06-D3(BJ)": 2.1}, "band_edges_from_the_vacuum_eV": {"r²SCAN+rVV10": {"highest_filled": -5.45, "lowest_empty": -3.78}, "HSE06-D3(BJ)": {"highest_filled": -5.7, "lowest_empty": -3.61}}, "dipole_e_Å": -0.1}, {"state": "the leaving gas", "is": "a molecule of GeHCl₃", "lengths_Å": {"Ge81–H79": 1.51}, "bonded_neighbours_Å": {"H79": "Ge81 1.51", "Ge81": "H79 1.51, Cl82 2.13, Cl84 2.13, Cl85 2.13"}, "loewdin_charges_e": {"H79": -0.02, "Ge81": 0.97, "mean of all atoms": 0.06}, "homo_lumo_gap_eV": {"r²SCAN+rVV10": 5.89, "HSE06-D3(BJ)": 6.88}}], "vibrations_at_its_top": {"method": "r²SCAN+rVV10, harmonic, with imaginary wavenumbers written as negative", "moving_atoms": "HCl4GeSi", "zero_point_energy_less_the_reactants_eV": -0.02, "wavenumbers_per_cm": [1529, 1138, 542, 434, 394, 375, 343, 325, 247, 195, 185, 170, 162, 139, 96, 61, 45, 42, 29, 17, -129]}, "positions_Å": {"the saddle": "Si42 6.85 9.39 13.67; Si47 9.60 12.20 13.73; Si54 10.39 8.62 14.92; Si55 8.66 10.34 14.80; H79 9.06 10.57 16.42; Ge81 8.55 11.45 17.74; Cl82 8.41 13.59 17.81; Cl83 6.60 11.38 16.25; Cl84 7.52 10.40 19.28; Cl85 10.64 11.21 18.40", "the surface after the step": "Si42 6.86 9.43 13.72; Si47 9.59 12.16 13.72; Si54 10.37 8.66 14.94; Si55 8.66 10.36 14.91; Cl83 8.12 10.91 16.84"}}, {"sort": "exchange of its Cl with the face's Si–H", "equation": "Si–H* + GeCl₄ → Si–GeCl₃* + HCl", "reacting_bonds": {"where_the_path's_search_began": "at a SiH bonded to three Si, with that group's own hydrogen", "bonds_to_form": ["H73–Cl84", "Ge81–Si49"], "bonds_to_break": ["Si49–H73", "Ge81–Cl84"]}, "outcome": "Two saddles were found on the path.", "doubts": ["Some of these results are doubtful; see the notes after them."], "values": [{"quantity": "barrier, from the bound molecule to the highest saddle", "eV": {"r²SCAN+rVV10": 1.64, "HSE06-D3(BJ)": 1.63, "optB88-vdW": 1.49, "rev-vdW-DF2": 1.45}, "agreement": "The slab's 4 methods with dispersion span 0.19 eV, or 12% of r²SCAN+rVV10's value."}, {"quantity": "energy of the highest saddle, from the reactants apart", "eV": {"r²SCAN+rVV10": 1.32, "HSE06-D3(BJ)": 1.14, "optB88-vdW": 1.04, "rev-vdW-DF2": 1.14}, "agreement": "The slab's 4 methods with dispersion agree on the sign, and span 0.28 eV, or 21% of r²SCAN+rVV10's value."}, {"quantity": "reaction energy with all the products on the surface, from the reactants apart", "eV": {"r²SCAN+rVV10": -0.41, "HSE06-D3(BJ)": -0.69, "optB88-vdW": -0.62, "rev-vdW-DF2": -0.5}, "agreement": "The slab's 4 methods with dispersion agree on the sign, and span 0.28 eV, or 68% of r²SCAN+rVV10's value."}, {"quantity": "reaction energy with the by-product in the gas, from the reactants apart", "eV": {"r²SCAN+rVV10": -0.24, "HSE06-D3(BJ)": -0.51, "optB88-vdW": -0.42, "rev-vdW-DF2": -0.35}, "agreement": "The slab's 4 methods with dispersion agree on the sign, and span 0.27 eV, or 112% of r²SCAN+rVV10's value."}, {"quantity": "desorption energy of the by-product, which includes the surface's relaxation afterwards, with no barrier searched for", "eV": {"r²SCAN+rVV10": 0.17, "HSE06-D3(BJ)": 0.17, "optB88-vdW": 0.2, "rev-vdW-DF2": 0.15}, "agreement": "The slab's 4 methods with dispersion agree on the sign, and span 0.05 eV, or 29% of r²SCAN+rVV10's value."}], "notes": ["Where two minima follow each other on the path, the saddle between them wasn't located. They can differ in conformation or in bonding."], "states": [{"state": "saddle 2", "is": "a saddle", "energy_eV": 1.32, "lengths_Å": {"H73–Cl84": 2.05, "Ge81–Si49": 2.92, "Si49–H73": 1.8, "Ge81–Cl84": 3.07}, "angles_deg": {"Si49–H73–Cl84": 130, "Ge81–Cl84–H73": 30, "H73–Si49–Ge81": 31, "Cl84–Ge81–Si49": 71}, "imaginary_wavenumber_per_cm": 501, "bonded_neighbours_Å": {"Si49": "H73 1.80, Si41 2.33, Si48 2.34, Si52 2.40, Ge81 2.92", "H73": "Ge81 1.66, Si49 1.80", "Ge81": "H73 1.66, Cl83 2.12, Cl82 2.12, Cl85 2.15, Si49 2.92", "Cl84": "none"}, "loewdin_charges_e": {"Si49": 0.21, "H73": 0.04, "Ge81": 0.92, "Cl84": -0.53, "mean of all atoms": 0.04}, "gap_eV": {"r²SCAN+rVV10": 1.16, "HSE06-D3(BJ)": 1.63}, "dipole_e_Å": -0.24}, {"state": "the path's end", "is": "a minimum", "energy_eV": -0.41, "lengths_Å": {"H73–Cl84": 1.3, "Ge81–Si49": 2.39, "Si49–H73": 4.34, "Ge81–Cl84": 3.99}, "bonded_neighbours_Å": {"Si49": "Si48 2.36, Si41 2.36, Si52 2.40, Ge81 2.39", "H73": "Cl84 1.30", "Ge81": "Cl82 2.15, Cl85 2.16, Cl83 2.19, Si49 2.39", "Cl84": "H73 1.30"}, "loewdin_charges_e": {"Si49": 0.03, "H73": 0.24, "Ge81": 0.77, "Cl84": -0.21, "mean of all atoms": 0.04}, "gap_eV": {"r²SCAN+rVV10": 1.68, "HSE06-D3(BJ)": 2.11}, "dipole_e_Å": -0.38}, {"state": "the surface after the step", "is": "a minimum", "lengths_Å": {"Ge81–Si49": 2.39}, "bonded_neighbours_Å": {"Si49": "Si48 2.35, Si41 2.35, Si52 2.41, Ge81 2.39", "Ge81": "Cl83 2.15, Cl85 2.15, Cl82 2.17, Si49 2.39"}, "loewdin_charges_e": {"Si49": 0.02, "Ge81": 0.78, "mean of all atoms": 0.04}, "gap_eV": {"r²SCAN+rVV10": 1.67, "HSE06-D3(BJ)": 2.1}, "band_edges_from_the_vacuum_eV": {"r²SCAN+rVV10": {"highest_filled": -5.87, "lowest_empty": -4.21}, "HSE06-D3(BJ)": {"highest_filled": -6.13, "lowest_empty": -4.03}}, "dipole_e_Å": -0.37}], "notes_on_the_results": {"doubts": ["By intermediate 1, H73–Ge81 formed, and Si37–Si41 parted too. The energies include that."]}}, {"sort": "a reaction in which the face's Si–Si bond parts", "equation": "GeCl₄ → GeCl₃* + Cl*", "reacting_bonds": {"where_the_path's_search_began": "as in a pose that reacted while it was relaxed", "bonds_to_form": ["Cl83–Si51", "Ge81–Si56"], "bonds_to_break": ["Si51–Si56"], "bonds_free_to_break_or_stay": ["Ge81–Cl83"]}, "outcome": "One saddle was found on the path. DFT relaxed another start to a lower form of the product than the path's end, and that gives the reaction energy. No way to it was joined.", "values": [{"quantity": "barrier, from the bound molecule to the highest saddle", "eV": {"r²SCAN+rVV10": 2.31, "HSE06-D3(BJ)": 2.37, "optB88-vdW": 2.05, "rev-vdW-DF2": 2.03}, "agreement": "The slab's 4 methods with dispersion span 0.34 eV, or 15% of r²SCAN+rVV10's value."}, {"quantity": "energy of the highest saddle, from the reactants apart", "eV": {"r²SCAN+rVV10": 1.99, "HSE06-D3(BJ)": 1.89, "optB88-vdW": 1.6, "rev-vdW-DF2": 1.72}, "agreement": "The slab's 4 methods with dispersion agree on the sign, and span 0.39 eV, or 20% of r²SCAN+rVV10's value."}, {"quantity": "reaction energy with all the products on the surface, from the reactants apart", "eV": {"r²SCAN+rVV10": -0.96, "HSE06-D3(BJ)": -1.23, "optB88-vdW": -1.2, "rev-vdW-DF2": -1.01}, "agreement": "The slab's 4 methods with dispersion agree on the sign, and span 0.27 eV, or 28% of r²SCAN+rVV10's value."}], "notes": ["Where two minima follow each other on the path, the saddle between them wasn't located. They can differ in conformation or in bonding.", "HSE06-D3(BJ)'s values are less sure, since the program warned of the saddle (dispersion reference change)."], "states": [{"state": "the saddle", "is": "a saddle", "energy_eV": 1.99, "lengths_Å": {"Cl83–Si51": 2.3, "Ge81–Si56": 3.31, "Si51–Si56": 2.97, "Ge81–Cl83": 2.33}, "angles_deg": {"Si56–Si51–Cl83": 89, "Ge81–Cl83–Si51": 114, "Si51–Si56–Ge81": 76, "Cl83–Ge81–Si56": 80}, "imaginary_wavenumber_per_cm": 176, "bonded_neighbours_Å": {"Si51": "H75 1.53, Cl83 2.30, Si46 2.34, Si43 2.35", "Si56": "H80 1.50, Si48 2.36, Si47 2.36", "Ge81": "Cl82 2.14, Cl85 2.14, Cl84 2.15, Cl83 2.33", "Cl83": "Si51 2.30, Ge81 2.33"}, "loewdin_charges_e": {"Si51": 0.3, "Si56": -0.04, "Ge81": 0.9, "Cl83": -0.06, "mean of all atoms": 0.04}, "gap_eV": {"r²SCAN+rVV10": 0.92, "HSE06-D3(BJ)": 1.35}, "dipole_e_Å": -0.17}, {"state": "the products together on the surface", "bonded_neighbours_Å": {"Si51": "H75 1.49, Cl83 2.07, Si43 2.35, Si46 2.35", "Si56": "H80 1.49, Si47 2.33, Si48 2.33, Ge81 2.39", "Ge81": "Cl84 2.15, Cl82 2.16, Cl85 2.16, Si56 2.39", "Cl83": "Si51 2.07"}, "loewdin_charges_e": {"Si51": 0.49, "Si56": 0.14, "Ge81": 0.78, "Cl83": -0.22, "mean of all atoms": 0.04}, "gap_eV": {"r²SCAN+rVV10": 1.72, "HSE06-D3(BJ)": 2.15}, "dipole_e_Å": -0.44}]}], "other_sorts_that_were_searched": [{"sort": "scission of its Ge–Cl bond", "equation": "GeCl₄ → GeCl₃* + Cl*, opening one of the face's Si–Si bonds", "outcome": "DFT followed it, but its top, its product or its rate was unsound, so its values are left out. As calculated it wasn't clearly faster than those that are given, though it might be."}], "rates": {"about": "Rates are by transition-state theory, from each named method's energies on r²SCAN+rVV10's structures, with a value for each temperature. The spread is the range of the methods' logarithms. rev-vdW-DF2 and optB88-vdW are close kin, so their agreement shows little. Gases are ideal, with their translation, rigid rotation, symmetry number and spin. Calculated vibrations are r²SCAN+rVV10's harmonic ones, of the whole molecule and of the surface's light atoms that it engages. A small imaginary one counts as real, and any under 50 cm⁻¹ is raised to that. Estimated vibrations come from a rule of ours, which turns a gas's rigid motions into soft vibrations and is fitted to calculated ones, so their prefactors are only typical ones. On 919 calculated states, most of them outside that fit, it misses the free energy's thermal part by 12% on average (about 13-fold in a rate at 280 °C), and by far more with bulky ligands, so it's shifted to match a like calculated state where there is one. Every site is taken to cover 0.2 nm², to match the calculated one, to ignore its neighbours and to trap each molecule that strikes it while it's empty. Desorption follows from that by detailed balance. “At once” marks a constant over kT/h, about 10¹³ s⁻¹, where this theory fails and no spread is given. A reaction's rate is how fast an unreacted site is converted for good, if that were its only reaction. A product can fall back until its by-product leaves, or until a further step uses it up, which is assumed to take a second. Only the time that a site spends unreacted is counted, so a rate can exceed that step's. The rate includes the wait for a molecule, so it can't exceed the collisions, and methods that all reach that limit may still differ on the barrier. Tunnelling, other conformers and a weakly bound molecule's free gliding are left out, so the spread isn't the whole error. These are single steps on an ideal face, and not rates of growth.", "celsius": [150, 250, 350, 450], "gas_pressure_Pa": 10, "log10_collisions_with_a_site_per_second": [4.2, 4.2, 4.2, 4.1], "the_whole_molecule": {"vibrations": "calculated", "entropy_of_adsorption_J_per_mol_K_at_250_C_and_1_bar": -149, "desorption": {"log10_rate_constant_per_second": {"r²SCAN+rVV10": ["at once", "at once", "at once", "at once"], "rev-vdW-DF2": ["at once", "at once", "at once", "at once"], "optB88-vdW": [11.7, 12.5, 13.0, "at once"], "HSE06-D3(BJ)": [11.3, 12.2, 12.8, 13.1], "ωB97M-V": [11.9, 12.7, "at once", "at once"]}}, "log10_share_of_sites_taken_if_it_did_not_react": {"r²SCAN+rVV10": [-9.0, -9.5, -9.9, -10.1], "rev-vdW-DF2": [-9.1, -9.6, -10.0, -10.2], "optB88-vdW": [-7.5, -8.3, -8.9, -9.2], "HSE06-D3(BJ)": [-7.1, -8.0, -8.6, -9.0], "ωB97M-V": [-7.7, -8.5, -9.0, -9.3], "spread": [2.0, 1.6, 1.4, 1.2]}}, "reactions": [{"equation": "Si–H* + GeCl₄ → Si–Cl* + GeHCl₃", "vibrations": "calculated", "over_its_transition_state_from_the_bound_molecule": {"log10_prefactor_per_second_at_250_C": 12.5, "arrhenius_activation_energy_eV_at_250_C": {"r²SCAN+rVV10": 1.34, "rev-vdW-DF2": 1.19, "optB88-vdW": 1.2, "HSE06-D3(BJ)": 1.36}, "log10_rate_constant_per_second": {"r²SCAN+rVV10": [-3.5, -0.5, 1.6, 3.1], "rev-vdW-DF2": [-1.7, 1.0, 2.9, 4.2], "optB88-vdW": [-1.9, 0.9, 2.7, 4.1], "HSE06-D3(BJ)": [-3.7, -0.6, 1.5, 3.0], "spread": [2.0, 1.6, 1.4, 1.2]}}, "log10_reverse_rate_constant_per_second": {"r²SCAN+rVV10": [-7.8, -4.0, -1.4, 0.5], "rev-vdW-DF2": [-6.0, -2.6, -0.2, 1.5], "optB88-vdW": [-6.0, -2.5, -0.2, 1.5], "HSE06-D3(BJ)": [-8.1, -4.2, -1.6, 0.3], "spread": [2.1, 1.7, 1.4, 1.2]}, "desorption_of_its_by_product": "at once", "log10_chance_that_a_colliding_molecule_reacts_before_it_leaves": {"r²SCAN+rVV10": [-16.8, -14.2, -12.4, -11.1], "rev-vdW-DF2": [-15.0, -12.8, -11.2, -10.1], "optB88-vdW": [-13.6, -11.6, -10.3, -9.3], "HSE06-D3(BJ)": [-15.0, -12.8, -11.3, -10.1], "spread": [3.2, 2.6, 2.1, 1.8]}, "log10_rate_per_site_per_second_if_it_were_the_only_reaction": {"r²SCAN+rVV10": [-12.5, -10.0, -8.3, -7.0], "rev-vdW-DF2": [-10.7, -8.6, -7.1, -6.0], "optB88-vdW": [-9.3, -7.4, -6.1, -5.1], "HSE06-D3(BJ)": [-10.8, -8.6, -7.1, -6.0], "spread": [3.2, 2.6, 2.2, 1.9]}}, {"equation": "Si–H* + GeCl₄ → Si–GeCl₃* + HCl", "vibrations": "calculated and estimated", "over_its_transition_state_from_the_bound_molecule": {"log10_prefactor_per_second_at_250_C": 13.3, "log10_rate_constant_per_second": {"r²SCAN+rVV10": [-5.6, -2.0, 0.4, 2.2], "rev-vdW-DF2": [-3.4, -0.2, 1.9, 3.5], "optB88-vdW": [-3.9, -0.6, 1.6, 3.2], "HSE06-D3(BJ)": [-5.5, -1.9, 0.5, 2.3], "spread": [2.2, 1.8, 1.5, 1.3]}}, "log10_rate_per_site_per_second_if_it_were_the_only_reaction": {"r²SCAN+rVV10": [-14.6, -11.6, -9.5, -7.9], "rev-vdW-DF2": [-12.5, -9.8, -8.0, -6.7], "optB88-vdW": [-11.3, -8.9, -7.2, -6.0], "HSE06-D3(BJ)": [-12.6, -9.9, -8.1, -6.7], "spread": [3.3, 2.7, 2.3, 1.9]}}, {"equation": "GeCl₄ → GeCl₃* + Cl*", "vibrations": "calculated and estimated", "over_its_transition_state_from_the_bound_molecule": {"log10_prefactor_per_second_at_250_C": 12.5, "log10_rate_constant_per_second": {"r²SCAN+rVV10": [-15.4, -10.1, -6.5, -3.8], "rev-vdW-DF2": [-12.1, -7.4, -4.2, -1.9], "optB88-vdW": [-12.4, -7.6, -4.4, -2.1], "HSE06-D3(BJ)": [-16.2, -10.7, -7.0, -4.3], "spread": [4.1, 3.3, 2.8, 2.4]}}, "log10_rate_per_site_per_second_if_it_were_the_only_reaction": {"r²SCAN+rVV10": [-24.4, -19.6, -16.4, -14.0], "rev-vdW-DF2": [-21.2, -17.0, -14.2, -12.1], "optB88-vdW": [-19.8, -15.9, -13.2, -11.3], "HSE06-D3(BJ)": [-23.2, -18.7, -15.6, -13.3], "spread": [4.6, 3.7, 3.2, 2.7]}}]}, "run_times": ["placing of the adsorbate's starts, by geometry alone: 3 s on 4 vCPUs (AMD EPYC).", "relaxations with a learned potential, and not DFT, 2 runs (85 atoms): 1 to 19 s each on one shared H100.", "anneals by molecular dynamics, and relaxations with a learned potential, and not DFT, 5 runs (80 to 85 atoms): 21 to 56 s each on one shared H100.", "search for poses with the learned potential PET-MAD-S 1.6.0 and D3 (85 atoms): 699 s on 16 vCPUs (AMD EPYC).", "r²SCAN+rVV10 relaxation, with the learned potential PET-MAD choosing the steps, 16 runs (80 to 85 atoms): 28 to 161 s each on 16 vCPUs (AMD EPYC, Intel Xeon).", "r²SCAN+rVV10 single point, with a search for lower electronic states, 25 runs (80 to 85 atoms): 45 to 240 s each on 16 vCPUs (AMD EPYC, Intel Xeon).", "r²SCAN+rVV10 relaxation of a molecule in the DFT code, with the learned potential PET-MAD choosing the steps, 3 runs (2 to 5 atoms): 16 to 73 s each on 8 vCPUs (AMD EPYC, Intel Xeon).", "r²SCAN+rVV10 single point of a molecule in the DFT code, with a search for lower electronic states, 3 runs (2 to 5 atoms): 22 to 90 s each on 8 vCPUs (AMD EPYC, Intel Xeon).", "search for the step's paths with the learned potential PET-MAD and D3(BJ), 3 runs (85 atoms): 799 to 4,528 s each on 16 vCPUs (AMD EPYC).", "first guesses at the step's saddles with the learned potential PET-MAD and D3(BJ), 3 runs (85 atoms): 316 to 347 s each on 16 vCPUs (AMD EPYC, Intel Xeon).", "searches for saddles and their ends with a learned potential, and not DFT, 9 runs (85 atoms): 8 to 394 s each on one shared H100.", "turning groups about their bonds, with no energies, 3 runs: 2 s each on 4 vCPUs (Intel Xeon).", "checks of the proposed structures with the learned potential PET-MAD and D3(BJ), 3 runs (85 atoms): 88 to 134 s each on 8 vCPUs (AMD EPYC).", "r²SCAN+rVV10 search for saddles and their ends in the DFT code, with the learned potential PET-MAD choosing the steps, 4 runs (85 atoms): 433 to 7,430 s each on 32 vCPUs (AMD EPYC, Intel Xeon).", "search for the lowest product with the learned potential PET-MAD and D3(BJ) (85 atoms): 238 s on 16 vCPUs (AMD EPYC).", "r²SCAN+rVV10 search near a path's top in the DFT code, with the learned potential PET-MAD choosing the steps (85 atoms): 165 s on 16 vCPUs (Intel Xeon).", "rev-vdW-DF2 single point, with a search for lower electronic states, 5 runs (80 to 85 atoms): 33 to 143 s each on 16 vCPUs (AMD EPYC, Intel Xeon).", "optB88-vdW single point, with a search for lower electronic states, 5 runs (80 to 85 atoms): 29 to 117 s each on 16 vCPUs (AMD EPYC, Intel Xeon).", "HSE06-D3(BJ) single point, with a search for lower electronic states, 4 runs (85 atoms): 244 to 710 s each on 16 vCPUs (AMD EPYC, Intel Xeon).", "ωB97M-V single point, with a search for lower electronic states, 4 runs (85 atoms): 1,858 to 3,317 s each on 16 vCPUs (Intel Xeon).", "rev-vdW-DF2 single point of a molecule in the DFT code, with a search for lower electronic states, 3 runs (2 to 5 atoms): 15 to 64 s each on 8 vCPUs (AMD EPYC, Intel Xeon).", "optB88-vdW single point of a molecule in the DFT code, with a search for lower electronic states, 3 runs (2 to 5 atoms): 15 to 76 s each on 8 vCPUs (AMD EPYC, Intel Xeon).", "HSE06-D3(BJ) single point of a molecule in the DFT code, with a search for lower electronic states, 3 runs (2 to 5 atoms): 17 to 75 s each on 8 vCPUs (AMD EPYC, Intel Xeon).", "ωB97M-V single point of a molecule in the DFT code, with a search for lower electronic states (5 atoms): 323 s on 8 vCPUs (Intel Xeon).", "HSE06-D3(BJ) single point, with a search for lower electronic states (80 atoms): 22 s on one H200.", "ωB97M-V single point, with a search for lower electronic states (80 atoms): 34 s on one H200.", "rev-vdW-DF2 single points on 4 structures in the DFT code, with a search for lower electronic states (85 atoms): 188 s on 16 vCPUs (AMD EPYC).", "optB88-vdW single points on 4 structures in the DFT code, with a search for lower electronic states (85 atoms): 431 s on 16 vCPUs (Intel Xeon).", "HSE06-D3(BJ) single points on 4 structures in the DFT code, with a search for lower electronic states (85 atoms): 1,891 s on 16 vCPUs (Intel Xeon).", "rev-vdW-DF2 single points on 6 structures in the DFT code, with a search for lower electronic states (85 atoms): 1,086 s on 16 vCPUs (Intel Xeon).", "optB88-vdW single points on 6 structures in the DFT code, with a search for lower electronic states (85 atoms): 622 s on 16 vCPUs (Intel Xeon).", "HSE06-D3(BJ) single points on 6 structures in the DFT code, with a search for lower electronic states (85 atoms): 5,334 s on 16 vCPUs (Intel Xeon).", "rev-vdW-DF2 single points on 3 structures in the DFT code, with a search for lower electronic states (85 atoms): 156 s on 16 vCPUs (AMD EPYC).", "optB88-vdW single points on 3 structures in the DFT code, with a search for lower electronic states (85 atoms): 466 s on 16 vCPUs (Intel Xeon).", "HSE06-D3(BJ) single points on 3 structures in the DFT code, with a search for lower electronic states (85 atoms): 1,537 s on 16 vCPUs (Intel Xeon).", "r²SCAN+rVV10 force constants by finite differences in the DFT code, 9 runs (80 to 85 atoms): 83 to 982 s each on 16 vCPUs (AMD EPYC, Intel Xeon).", "r²SCAN+rVV10 force constants by finite differences in the DFT code, 2 runs (5 atoms): 259 to 538 s each on 8 vCPUs (Intel Xeon)."]}